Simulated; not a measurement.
{"material": "HfRu on GaSb(001)", "family": "metallic compounds on III–V and II–VI semiconductors", "design": {"semiconductor": "GaSb", "face": "(001)", "contact": "HfRu"}, "name": "HfRu on GaSb(001)", "semiconductor": "GaSb", "semiconductor_face": "(001)", "contact": "HfRu", "contact_structure": "relaxed from COD 1538250", "contact_space_group": "Pm-3m", "spin": "none, so any magnetic order is left out", "terminating_element": null, "segregated_element": null, "method": "Periodic cells of alternating semiconductor and contact, each with two interfaces and its own orientation of the contact, which takes the strain. The learned potential PET-MAD chose each cell's endings and arrangement. Our DFT code then relaxed all but the semiconductor's middle in r²SCAN (PAW, 480 eV). A barrier joins r²SCAN's Fermi level to the bulk's HSE06 band edges through the electrostatic potential in that middle, with spin–orbit coupling in the valence edge. It and the interface energy are means of the cell's two interfaces. The interface energy is against the bulk semiconductor and the strained contact, whose strain energy is the learned potential's, at the chemical potentials given, which are in the middle of any range that is left free, and against the pure element for any added atoms. That with no reservoir has each cell at the potentials that favour it least, of those that the two crystals allow. A relaxation has settled once its forces are under 0.12 eV/Å and the next step promises under 0.03 eV, or once they are under 0.35 eV/Å and two steps have gained under 0.03 eV.", "check_against_measurements": {"summary": "This method failed its comparison with measurements on such contacts. Against 47 published barriers of cleanly laid contacts on III–V crystals, nearly all pure metals and two on an antimony-covered face, it was 0.30 eV off (root mean square), and 0.19 eV too low on average. The difference between two contacts on one crystal was 0.22 eV off, which is worse than the 0.17 eV of predicting none, though the difference between two semiconductors under one metal did beat that. These compounds, the ordered alloys and interface energies are unchecked. So these values are this method's, and aren't known to be a real contact's.", "properties": {}}, "notes": ["every interface is clean and at 0 K; the search lets the outer 3 to 4 Å of each crystal mix, which for a reactive metal can take up most or all of the contact, as that may be only 11 Å thick", "the search is short and can miss the lowest arrangement, and the barriers have no image lowering or band bending", "the k-mesh is shifted to leave out the zone's centre, so states at a band's very edge aren't sampled; a negative barrier means that the Fermi level lies in the band, and its size is rough", "VASP supplied the band edges' small steps from the k-mesh to the true extrema, and the spin–orbit shift"], "caution": "Some of these results are doubtful; see the notes after them.", "electron_barrier_eV": 0.38, "hole_barrier_eV": 0.16, "hse06_band_gap_eV": 0.54, "interface_energy_J_per_m2": 1.28, "interface_energy_with_no_reservoir_J_per_m2": 1.86, "values_are": "means over the cells", "cells_without_a_result": 0, "barrier_standard_error_eV": 0.1, "barrier_standard_error_is": "from these cells' scatter", "chemical_potentials_against_the_elements_eV": {"Ga": -0.23, "Sb": -0.23, "Hf": -0.86, "Ru": -0.86}, "cells": [{"contact_face": "(100)", "contact_strains_percent": [0.0, 0.0], "area_angstrom2": 94.0, "formula": "Ga42Hf37Ru45Sb40", "electron_barrier_eV": 0.48, "hole_barrier_eV": 0.06, "interface_energy_J_per_m2": 1.32, "rough_electron_barriers_at_the_semiconductors_upper_and_lower_faces_from_the_field_in_its_middle_eV": [0.67, 0.29], "k_mesh": [4, 4, 1], "largest_force_eV_per_angstrom": 0.046, "relaxation_settled": true, "thickest_mixed_layer_angstrom": 0.5, "contact_atoms": 82, "contact_atoms_over_3.6_angstrom_from_the_semiconductors": 46, "structure_from_the_learned_potential": {"lattice_angstrom": [[4.336, 8.672, 0.0], [-8.672, 4.336, 0.0], [3.372, -1.127, 38.764]], "species": ["Ru", "Ru", "Ru", "Ru", "Ru", "Ru", "Ru", "Ru", "Ru", "Hf", "Hf", "Hf", "Hf", "Hf", "Hf", "Hf", "Hf", "Hf", "Ru", "Ru", "Ru", "Ru", "Ru", "Ru", "Ru", "Ru", "Ru", "Ga", "Ga", "Ga", "Sb", "Sb", "Sb", "Sb", "Hf", "Sb", "Ga", "Ga", "Ga", "Ga", "Ga", "Sb", "Sb", "Sb", "Sb", "Sb", "Ga", "Ga", "Ga", "Ga", "Ga", "Sb", "Sb", "Sb", "Sb", "Sb", "Ga", "Ga", "Ga", "Ga", "Ga", "Sb", "Sb", "Sb", "Sb", "Sb", "Ga", "Ga", "Ga", "Ga", "Ga", "Sb", "Sb", "Sb", "Sb", "Sb", "Ga", "Ga", "Ga", "Ga", "Ga", "Sb", "Sb", "Sb", "Sb", "Sb", "Ga", "Ga", "Ga", "Ga", "Ga", "Sb", "Sb", "Sb", "Sb", "Sb", "Ga", "Ga", "Ga", "Ga", "Ga", "Sb", "Sb", "Sb", "Sb", "Sb", "Ga", "Ga", "Ga", "Ga", "Ru", "Ru", "Ru", "Ru", "Ru", "Ru", "Ru", "Ru", "Ru", "Hf", "Hf", "Hf", "Hf", "Hf", "Hf", "Hf", "Hf", "Hf", "Ru", "Ru", "Ru", "Ru", "Ru", "Ru", "Ru", "Ru", "Ru", "Hf", "Hf", "Hf", "Hf", "Hf", "Hf", "Hf", "Hf", "Hf", "Ru", "Ru", "Ru", "Ru", "Ru", "Ru", "Ru", "Ru", "Ru", "Hf", "Hf", "Hf", "Hf", "Hf", "Hf", "Hf", "Hf", "Hf"], "cartesian_positions_angstrom": [[-1.96, 4.81, -15.36], [-4.85, 6.255, -15.358], [-3.404, 9.146, -15.351], [0.931, 3.367, -15.354], [3.821, 9.152, -15.348], [-0.51, 7.703, -15.342], [0.934, 10.594, -15.338], [-1.952, 12.038, -15.345], [2.371, 6.26, -15.335], [-1.238, 2.646, -13.724], [-7.015, 5.529, -13.727], [-2.679, 6.98, -13.712], [-5.579, 8.427, -13.722], [0.204, 5.538, -13.714], [-4.132, 11.326, -13.721], [-4.13, 4.086, -13.711], [-1.222, 9.863, -13.697], [1.639, 8.434, -13.674], [-1.953, 4.838, -12.181], [3.857, 9.14, -12.148], [-3.379, 9.174, -12.143], [-0.544, 7.682, -12.111], [-4.853, 6.273, -12.135], [0.95, 3.35, -12.133], [-1.997, 12.04, -12.122], [0.939, 10.555, -12.07], [2.4, 6.313, -12.071], [-1.267, 2.742, -10.774], [-5.539, 8.505, -10.788], [-4.114, 4.088, -10.752], [0.227, 5.437, -10.568], [-2.774, 6.955, -10.512], [-6.982, 5.493, -10.504], [-1.325, 9.924, -10.493], [-4.129, 11.269, -10.404], [1.891, 8.507, -10.379], [-4.481, 8.522, -8.516], [-0.098, 0.204, -8.473], [0.034, 8.737, -8.352], [-3.596, 4.331, -8.36], [-1.052, 4.265, -8.367], [0.043, 10.915, -6.867], [-4.341, 6.45, -6.898], [-4.283, 10.786, -7.052], [-0.02, 2.272, -6.873], [-0.057, 6.451, -6.95], [2.168, 6.504, -5.366], [-2.168, 2.168, -5.366], [-2.168, 6.504, -5.366], [-2.168, 10.84, -5.366], [-6.504, 6.504, -5.366], [2.168, 8.672, -3.833], [-2.168, 4.336, -3.833], [-2.168, 8.672, -3.833], [-6.504, 4.336, -3.833], [-6.504, 8.672, -3.833], [-4.336, 8.672, -2.3], [0.0, 0.0, -2.3], [0.0, 4.336, -2.3], [0.0, 8.672, -2.3], [-4.336, 4.336, -2.3], [-4.336, 10.84, -0.766], [0.0, 2.168, -0.766], [0.0, 6.504, -0.766], [0.0, 10.84, -0.766], [-4.336, 6.504, -0.766], [-2.168, 6.504, 0.766], [-2.168, 10.84, 0.766], [-6.504, 6.504, 0.766], [2.168, 6.504, 0.766], [-2.168, 2.168, 0.766], [-2.168, 8.672, 2.3], [-6.504, 4.336, 2.3], [-6.504, 8.672, 2.3], [2.168, 8.672, 2.3], [-2.168, 4.336, 2.3], [0.0, 4.336, 3.833], [0.0, 8.672, 3.833], [-4.336, 4.336, 3.833], [-4.336, 8.672, 3.833], [0.0, 0.0, 3.833], [0.0, 6.504, 5.366], [0.0, 10.84, 5.366], [-4.336, 6.504, 5.366], [-4.336, 10.84, 5.366], [0.0, 2.168, 5.366], [-6.506, 6.458, 6.926], [2.115, 6.481, 6.928], [-2.116, 2.151, 6.912], [-2.16, 6.581, 6.92], [-2.175, 10.874, 6.882], [-2.101, 4.372, 8.383], [2.121, 4.283, 8.458], [-2.245, 8.771, 8.498], [2.22, 8.646, 8.508], [-6.464, 4.295, 8.519], [-0.021, 9.891, 9.52], [-4.253, 11.958, 9.815], [-4.181, 3.753, 9.859], [-4.474, 9.386, 9.932], [-0.05, 4.024, 10.022], [-2.317, 7.201, 12.069], [-6.514, 5.891, 12.096], [0.707, 5.778, 12.108], [2.268, 8.79, 12.121], [-0.785, 10.19, 12.173], [-3.658, 4.364, 12.265], [-0.722, 3.003, 12.296], [-5.021, 8.773, 12.316], [-3.675, 11.653, 12.337], [-2.918, 2.212, 13.708], [-1.47, 5.132, 13.712], [-0.024, 7.989, 13.717], [-4.366, 6.558, 13.729], [-5.827, 3.674, 13.727], [-2.883, 9.451, 13.731], [2.845, 6.593, 13.729], [1.456, 3.697, 13.738], [-0.003, 0.836, 13.743], [-3.646, 4.392, 15.284], [-2.189, 7.285, 15.285], [-0.74, 2.963, 15.298], [2.142, 8.742, 15.299], [-5.078, 8.74, 15.302], [-3.639, 11.632, 15.304], [0.7, 5.848, 15.303], [-0.746, 10.177, 15.307], [-6.522, 5.848, 15.311], [-0.025, 8.015, 16.937], [-4.363, 6.568, 16.943], [-2.916, 2.234, 16.943], [-1.473, 5.124, 16.942], [-5.808, 3.68, 16.947], [-0.023, 0.792, 16.947], [-2.916, 9.46, 16.948], [1.423, 3.68, 16.949], [2.867, 6.574, 16.952], [-2.197, 7.294, 18.551], [0.695, 5.85, 18.557], [-5.086, 8.742, 18.558], [-3.641, 4.404, 18.552], [-0.751, 2.961, 18.556], [-6.531, 5.851, 18.558], [-0.751, 10.187, 18.559], [2.141, 8.742, 18.557], [-3.641, 11.632, 18.561], [-2.92, 9.464, 20.184], [-0.029, 8.019, 20.176], [2.862, 6.574, 20.185], [-4.365, 6.573, 20.178], [-1.475, 5.128, 20.177], [1.416, 3.683, 20.179], [-5.811, 3.681, 20.182], [-2.92, 2.236, 20.181], [-0.03, 0.791, 20.183], [-2.199, 7.298, 21.793], [0.691, 5.854, 21.798], [-5.089, 8.744, 21.798], [-3.644, 4.407, 21.794], [-0.754, 2.961, 21.796], [-6.535, 5.852, 21.794], [-0.754, 10.188, 21.799], [2.137, 8.743, 21.803], [-3.644, 11.635, 21.809]]}, "structure_relaxed_in_r2scan": {"lattice_angstrom": [[4.336, 8.672, 0.0], [-8.672, 4.336, 0.0], [3.399, -1.121, 38.765]], "species": ["Ru", "Ru", "Ru", "Ru", "Ru", "Ru", "Ru", "Ru", "Ru", "Hf", "Hf", "Hf", "Hf", "Hf", "Hf", "Hf", "Hf", "Hf", "Ru", "Ru", "Ru", "Ru", "Ru", "Ru", "Ru", "Ru", "Ru", "Ga", "Ga", "Ga", "Sb", "Sb", "Sb", "Sb", "Hf", "Sb", "Ga", "Ga", "Ga", "Ga", "Ga", "Sb", "Sb", "Sb", "Sb", "Sb", "Ga", "Ga", "Ga", "Ga", "Ga", "Sb", "Sb", "Sb", "Sb", "Sb", "Ga", "Ga", "Ga", "Ga", "Ga", "Sb", "Sb", "Sb", "Sb", "Sb", "Ga", "Ga", "Ga", "Ga", "Ga", "Sb", "Sb", "Sb", "Sb", "Sb", "Ga", "Ga", "Ga", "Ga", "Ga", "Sb", "Sb", "Sb", "Sb", "Sb", "Ga", "Ga", "Ga", "Ga", "Ga", "Sb", "Sb", "Sb", "Sb", "Sb", "Ga", "Ga", "Ga", "Ga", "Ga", "Sb", "Sb", "Sb", "Sb", "Sb", "Ga", "Ga", "Ga", "Ga", "Ru", "Ru", "Ru", "Ru", "Ru", "Ru", "Ru", "Ru", "Ru", "Hf", "Hf", "Hf", "Hf", "Hf", "Hf", "Hf", "Hf", "Hf", "Ru", "Ru", "Ru", "Ru", "Ru", "Ru", "Ru", "Ru", "Ru", "Hf", "Hf", "Hf", "Hf", "Hf", "Hf", "Hf", "Hf", "Hf", "Ru", "Ru", "Ru", "Ru", "Ru", "Ru", "Ru", "Ru", "Ru", "Hf", "Hf", "Hf", "Hf", "Hf", "Hf", "Hf", "Hf", "Hf"], "cartesian_positions_angstrom": [[-1.975, 4.795, -15.394], [-4.867, 6.242, -15.388], [-3.423, 9.13, -15.386], [0.919, 3.352, -15.389], [3.804, 9.131, -15.402], [-0.527, 7.687, -15.384], [0.914, 10.574, -15.383], [-1.968, 12.02, -15.389], [2.355, 6.24, -15.375], [-1.25, 2.622, -13.797], [-7.032, 5.513, -13.761], [-2.698, 6.973, -13.748], [-5.594, 8.41, -13.744], [0.196, 5.518, -13.757], [-4.146, 11.301, -13.784], [-4.144, 4.071, -13.758], [-1.24, 9.846, -13.744], [1.621, 8.409, -13.726], [-1.973, 4.829, -12.227], [3.836, 9.107, -12.232], [-3.407, 9.167, -12.165], [-0.578, 7.646, -12.135], [-4.891, 6.244, -12.154], [0.914, 3.328, -12.139], [-2.011, 12.006, -12.171], [0.91, 10.551, -12.113], [2.387, 6.292, -12.094], [-1.318, 2.715, -10.913], [-5.566, 8.481, -10.784], [-4.112, 4.067, -10.778], [0.186, 5.43, -10.584], [-2.789, 6.918, -10.538], [-7.017, 5.456, -10.544], [-1.317, 9.894, -10.539], [-4.103, 11.248, -10.437], [1.918, 8.472, -10.412], [-4.681, 8.519, -8.467], [-0.147, 0.15, -8.456], [0.038, 8.731, -8.39], [-3.599, 4.297, -8.401], [-1.031, 4.412, -8.273], [0.043, 10.895, -6.868], [-4.345, 6.407, -6.902], [-4.284, 10.778, -7.011], [-0.013, 2.281, -6.92], [-0.041, 6.507, -6.89], [2.168, 6.504, -5.366], [-2.168, 2.168, -5.366], [-2.168, 6.504, -5.366], [-2.168, 10.84, -5.366], [-6.504, 6.504, -5.366], [2.168, 8.672, -3.833], [-2.168, 4.336, -3.833], [-2.168, 8.672, -3.833], [-6.504, 4.336, -3.833], [-6.504, 8.672, -3.833], [-4.336, 8.672, -2.3], [0.0, 0.0, -2.3], [0.0, 4.336, -2.3], [0.0, 8.672, -2.3], [-4.336, 4.336, -2.3], [-4.336, 10.84, -0.766], [0.0, 2.168, -0.766], [0.0, 6.504, -0.766], [0.0, 10.84, -0.766], [-4.336, 6.504, -0.766], [-2.168, 6.504, 0.766], [-2.168, 10.84, 0.766], [-6.504, 6.504, 0.766], [2.168, 6.504, 0.766], [-2.168, 2.168, 0.766], [-2.168, 8.672, 2.3], [-6.504, 4.336, 2.3], [-6.504, 8.672, 2.3], [2.168, 8.672, 2.3], [-2.168, 4.336, 2.3], [0.0, 4.336, 3.833], [0.0, 8.672, 3.833], [-4.336, 4.336, 3.833], [-4.336, 8.672, 3.833], [0.0, 0.0, 3.833], [0.0, 6.504, 5.366], [0.0, 10.84, 5.366], [-4.336, 6.504, 5.366], [-4.336, 10.84, 5.366], [0.0, 2.168, 5.366], [-6.504, 6.466, 6.916], [2.121, 6.492, 6.914], [-2.12, 2.149, 6.889], [-2.16, 6.613, 6.906], [-2.183, 10.886, 6.914], [-2.087, 4.391, 8.321], [2.094, 4.286, 8.436], [-2.241, 8.757, 8.541], [2.219, 8.652, 8.49], [-6.442, 4.35, 8.563], [-0.009, 9.948, 9.487], [-4.251, 11.972, 9.799], [-4.13, 3.808, 9.851], [-4.502, 9.32, 9.949], [-0.079, 3.93, 10.008], [-2.273, 7.17, 12.055], [-6.514, 5.917, 12.088], [0.717, 5.747, 12.092], [2.223, 8.754, 12.114], [-0.776, 10.173, 12.173], [-3.606, 4.342, 12.252], [-0.762, 3.001, 12.273], [-5.034, 8.775, 12.329], [-3.68, 11.602, 12.364], [-2.905, 2.195, 13.719], [-1.462, 5.123, 13.737], [-0.022, 7.979, 13.723], [-4.356, 6.552, 13.715], [-5.827, 3.659, 13.711], [-2.883, 9.455, 13.726], [2.838, 6.576, 13.752], [1.458, 3.693, 13.754], [-0.006, 0.808, 13.72], [-3.64, 4.388, 15.273], [-2.188, 7.281, 15.288], [-0.733, 2.949, 15.286], [2.147, 8.732, 15.303], [-5.075, 8.728, 15.3], [-3.635, 11.624, 15.303], [0.699, 5.84, 15.305], [-0.739, 10.172, 15.306], [-6.52, 5.836, 15.288], [-0.021, 8.01, 16.953], [-4.356, 6.56, 16.945], [-2.909, 2.228, 16.946], [-1.469, 5.115, 16.95], [-5.801, 3.672, 16.943], [-0.019, 0.782, 16.948], [-2.91, 9.452, 16.951], [1.427, 3.67, 16.956], [2.871, 6.563, 16.959], [-2.189, 7.284, 18.535], [0.701, 5.839, 18.54], [-5.08, 8.73, 18.536], [-3.632, 4.396, 18.527], [-0.742, 2.952, 18.532], [-6.523, 5.842, 18.53], [-0.742, 10.178, 18.536], [2.148, 8.732, 18.539], [-3.634, 11.622, 18.538], [-2.911, 9.456, 20.165], [-0.021, 8.011, 20.163], [2.871, 6.564, 20.168], [-4.356, 6.564, 20.162], [-1.466, 5.119, 20.165], [1.425, 3.674, 20.163], [-5.802, 3.672, 20.156], [-2.911, 2.227, 20.161], [-0.02, 0.783, 20.164], [-2.188, 7.287, 21.772], [0.7, 5.842, 21.772], [-5.08, 8.733, 21.768], [-3.634, 4.396, 21.763], [-0.743, 2.953, 21.766], [-6.524, 5.843, 21.756], [-0.743, 10.179, 21.761], [2.146, 8.733, 21.772], [-3.634, 11.624, 21.774]]}}, {"contact_face": "(110)", "contact_strains_percent": [0.7, -5.1], "area_angstrom2": 56.4, "formula": "Ga22Hf24Ru20Sb21", "electron_barrier_eV": 0.28, "hole_barrier_eV": 0.26, "interface_energy_J_per_m2": 1.24, "k_mesh": [6, 4, 1], "largest_force_eV_per_angstrom": 0.087, "relaxation_settled": true, "thickest_mixed_layer_angstrom": 0.0, "contact_atoms": 44, "contact_atoms_over_3.6_angstrom_from_the_semiconductors": 20, "structure_from_the_learned_potential": {"lattice_angstrom": [[4.336, 4.336, 0.0], [-8.672, 4.336, 0.0], [-2.74, 2.732, 34.859]], "species": ["Hf", "Hf", "Hf", "Hf", "Ru", "Ru", "Ru", "Ru", "Ru", "Ru", "Hf", "Hf", "Hf", "Hf", "Ga", "Ga", "Sb", "Sb", "Sb", "Ga", "Ga", "Ga", "Sb", "Sb", "Sb", "Ga", "Ga", "Ga", "Sb", "Sb", "Sb", "Ga", "Ga", "Ga", "Sb", "Sb", "Sb", "Ga", "Ga", "Ga", "Sb", "Sb", "Sb", "Ga", "Ga", "Ga", "Sb", "Sb", "Sb", "Ga", "Ga", "Ga", "Sb", "Sb", "Sb", "Ga", "Ga", "Hf", "Hf", "Hf", "Hf", "Ru", "Ru", "Ru", "Ru", "Ru", "Ru", "Hf", "Hf", "Hf", "Hf", "Hf", "Hf", "Hf", "Hf", "Ru", "Ru", "Ru", "Ru", "Hf", "Hf", "Hf", "Hf", "Ru", "Ru", "Ru", "Ru"], "cartesian_positions_angstrom": [[-0.516, 0.55, -14.699], [1.627, 2.691, -14.699], [-3.771, 3.764, -14.712], [-1.58, 5.957, -14.708], [-6.48, 4.325, -14.753], [-4.314, 6.492, -14.735], [1.121, 5.387, -14.7], [-1.078, 3.264, -14.703], [2.766, 3.724, -12.523], [-2.722, 4.921, -12.531], [-5.377, 5.435, -12.409], [-3.253, 7.547, -12.404], [-2.144, 2.161, -12.315], [0.021, 4.325, -12.3], [0.57, 1.661, -11.972], [-4.86, 2.657, -12.009], [2.226, 4.521, -10.045], [-2.224, 4.154, -10.044], [-6.505, 4.331, -9.888], [-0.001, 4.336, -8.556], [4.294, 4.358, -8.385], [-4.294, 4.319, -8.39], [-4.336, 6.506, -6.891], [0.002, 2.215, -6.91], [-0.001, 6.461, -6.913], [-2.168, 2.168, -5.366], [-2.168, 6.504, -5.366], [2.168, 2.168, -5.366], [-2.168, 4.336, -3.833], [-6.504, 4.336, -3.833], [2.168, 4.336, -3.833], [4.336, 4.336, -2.3], [0.0, 4.336, -2.3], [-4.336, 4.336, -2.3], [0.0, 2.168, -0.766], [0.0, 6.504, -0.766], [-4.336, 6.504, -0.766], [-2.168, 6.504, 0.766], [2.168, 2.168, 0.766], [-2.168, 2.168, 0.766], [-6.504, 4.336, 2.3], [2.168, 4.336, 2.3], [-2.168, 4.336, 2.3], [0.0, 4.336, 3.833], [-4.336, 4.336, 3.833], [0.0, 0.0, 3.833], [0.0, 6.504, 5.366], [-4.336, 6.504, 5.366], [0.0, 2.168, 5.366], [2.169, 2.168, 6.975], [-2.166, 2.119, 6.872], [-2.171, 6.552, 6.872], [-2.165, 4.335, 8.357], [-6.684, 4.297, 8.505], [2.345, 4.377, 8.505], [-0.495, 2.724, 10.444], [-3.828, 5.973, 10.455], [2.172, 2.174, 10.77], [-0.0, 0.011, 10.772], [-1.052, 5.449, 10.873], [-3.281, 3.24, 10.872], [1.568, 4.919, 10.99], [-5.905, 3.765, 10.99], [3.227, 3.276, 13.167], [1.106, 1.074, 13.166], [-4.338, 2.176, 13.198], [-2.17, 4.345, 13.223], [0.536, 3.777, 13.167], [-1.606, 1.636, 13.167], [-2.73, 7.052, 13.168], [-4.871, 4.907, 13.17], [2.166, 2.176, 15.493], [-1.09, 5.428, 15.504], [-0.002, 0.008, 15.496], [-3.254, 3.262, 15.504], [-5.957, 3.795, 15.487], [-0.54, 2.712, 15.508], [-3.808, 5.981, 15.512], [1.616, 4.893, 15.483], [0.536, 3.802, 17.818], [-2.714, 7.056, 17.831], [-1.63, 1.638, 17.82], [-4.882, 4.888, 17.828], [1.088, 1.084, 17.81], [-2.181, 4.352, 17.819], [3.238, 3.271, 17.834], [-4.338, 2.173, 17.842]]}, "structure_relaxed_in_r2scan": {"lattice_angstrom": [[4.336, 4.336, 0.0], [-8.672, 4.336, 0.0], [-2.73, 2.726, 34.831]], "species": ["Hf", "Hf", "Hf", "Hf", "Ru", "Ru", "Ru", "Ru", "Ru", "Ru", "Hf", "Hf", "Hf", "Hf", "Ga", "Ga", "Sb", "Sb", "Sb", "Ga", "Ga", "Ga", "Sb", "Sb", "Sb", "Ga", "Ga", "Ga", "Sb", "Sb", "Sb", "Ga", "Ga", "Ga", "Sb", "Sb", "Sb", "Ga", "Ga", "Ga", "Sb", "Sb", "Sb", "Ga", "Ga", "Ga", "Sb", "Sb", "Sb", "Ga", "Ga", "Ga", "Sb", "Sb", "Sb", "Ga", "Ga", "Hf", "Hf", "Hf", "Hf", "Ru", "Ru", "Ru", "Ru", "Ru", "Ru", "Hf", "Hf", "Hf", "Hf", "Hf", "Hf", "Hf", "Hf", "Ru", "Ru", "Ru", "Ru", "Hf", "Hf", "Hf", "Hf", "Ru", "Ru", "Ru", "Ru"], "cartesian_positions_angstrom": [[-0.52, 0.553, -14.69], [1.626, 2.692, -14.697], [-3.772, 3.763, -14.703], [-1.587, 5.962, -14.706], [-6.482, 4.327, -14.703], [-4.314, 6.494, -14.702], [1.095, 5.422, -14.696], [-1.054, 3.234, -14.7], [2.776, 3.698, -12.503], [-2.728, 4.944, -12.514], [-5.363, 5.429, -12.38], [-3.265, 7.549, -12.372], [-2.141, 2.16, -12.278], [0.022, 4.324, -12.315], [0.536, 1.712, -11.916], [-4.815, 2.607, -11.962], [2.216, 4.545, -10.024], [-2.204, 4.147, -10.026], [-6.505, 4.326, -9.895], [0.004, 4.336, -8.557], [4.285, 4.326, -8.39], [-4.28, 4.352, -8.395], [-4.336, 6.505, -6.878], [0.004, 2.206, -6.916], [-0.003, 6.471, -6.919], [-2.168, 2.168, -5.366], [-2.168, 6.504, -5.366], [2.168, 2.168, -5.366], [-2.168, 4.336, -3.833], [-6.504, 4.336, -3.833], [2.168, 4.336, -3.833], [4.336, 4.336, -2.3], [0.0, 4.336, -2.3], [-4.336, 4.336, -2.3], [0.0, 2.168, -0.766], [0.0, 6.504, -0.766], [-4.336, 6.504, -0.766], [-2.168, 6.504, 0.766], [2.168, 2.168, 0.766], [-2.168, 2.168, 0.766], [-6.504, 4.336, 2.3], [2.168, 4.336, 2.3], [-2.168, 4.336, 2.3], [0.0, 4.336, 3.833], [-4.336, 4.336, 3.833], [0.0, 0.0, 3.833], [0.0, 6.504, 5.366], [-4.336, 6.504, 5.366], [0.0, 2.168, 5.366], [2.168, 2.167, 6.982], [-2.177, 2.117, 6.876], [-2.158, 6.556, 6.877], [-2.171, 4.334, 8.36], [-6.726, 4.301, 8.488], [2.397, 4.371, 8.488], [-0.477, 2.673, 10.432], [-3.858, 6.018, 10.452], [2.167, 2.176, 10.779], [-0.001, 0.011, 10.779], [-1.04, 5.436, 10.839], [-3.304, 3.255, 10.84], [1.559, 4.949, 10.966], [-5.907, 3.744, 10.973], [3.259, 3.252, 13.169], [1.071, 1.101, 13.171], [-4.34, 2.177, 13.175], [-2.172, 4.345, 13.186], [0.541, 3.786, 13.179], [-1.61, 1.65, 13.173], [-2.731, 7.04, 13.176], [-4.884, 4.904, 13.186], [2.164, 2.178, 15.492], [-1.085, 5.429, 15.498], [-0.001, 0.006, 15.489], [-3.255, 3.262, 15.497], [-5.959, 3.793, 15.493], [-0.54, 2.716, 15.509], [-3.802, 5.976, 15.516], [1.622, 4.894, 15.488], [0.542, 3.801, 17.813], [-2.709, 7.054, 17.826], [-1.628, 1.633, 17.812], [-4.878, 4.883, 17.818], [1.088, 1.088, 17.792], [-2.173, 4.345, 17.798], [3.245, 3.267, 17.816], [-4.33, 2.169, 17.822]]}}], "notes_on_the_results": {"notes": ["at hole barriers under −0.07 eV the Fermi level is inside r²SCAN's own valence band, whose holes may hold the barrier up", "the search could add or remove atoms at the chemical potentials given, as if from a reservoir, and the interface energy includes what that gained; had the two crystals been their only source, with pure elements left over, the same cells would give 1.86 J/m², or less if those elements reacted in turn", "the calculated gap is 0.2 to 0.4 eV narrower than the measured one"]}, "run_times": ["structure search with the learned potential PET-MAD, 3 runs (62 to 164 atoms): 311 to 1,019 s each on 16 vCPUs (AMD EPYC, Intel Xeon).", "r²SCAN relaxation in our DFT code, 2 runs (87 to 164 atoms): 107 to 704 s each on 16 vCPUs (AMD EPYC).", "r²SCAN single point in our DFT code (164 atoms): 1,285 s on 60 vCPUs (Intel Xeon).", "r²SCAN single point in our DFT code (87 atoms): 175 s on 16 vCPUs (AMD EPYC)."]}